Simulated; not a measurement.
{"formula": "YRh2", "space_group": "Fd-3m", "property": "relaxed structure and ground state", "method": {"name": "r²SCANh", "program": "dft", "in_general": "The crystal is relaxed with density functional theory in a plane-wave PAW code, using r²SCANh, a hybrid of r²SCAN with a tenth of exact exchange, with spin. DFT starts from a learned potential's guess (PET-MAD or PET-OMat) where that lies near the starting structure, and from the starting structure too where the guess goes far. A few collinear magnetic orders are tried wherever a moment survives, and the relaxation keeps the starting symmetry unless such an order lowers it. All this is at 0 K, for perfectly ordered crystals, without zero-point energy, spin–orbit coupling, a Hubbard U or long-range dispersion forces. Here r²SCAN relaxes each crystal first and searches its magnetic orders. r²SCANh then relaxes it again on a coarser k-mesh, and its energy is corrected to the usual mesh by the change that r²SCAN shows between the two. That leaves an error of about 2 meV per atom in an insulator, and up to 20 in a metal. Where both functionals give a crystal no moments and a gap of over 0.15 eV, and r²SCAN shows that the coarser mesh displaces its structure, that is corrected in the same way."}, "notes": ["r²SCANh began from r²SCAN's result, and ran on a coarser k-mesh. Its energy is corrected to the usual mesh by the change that r²SCAN shows between the two, which in a metal leaves it uncertain by 5 to 20 meV per atom."], "structure": {"origin_choice": 2, "cell": {"a": 7.476}, "sites": [["Y", "8a", 0.125, 0.125, 0.125], ["Rh", "16d", 0.5, 0.5, 0.5]], "relaxed_in": "r²SCANh", "starting_structure": "a measured one from the Crystallography Open Database", "before_relaxation": {"space_group": "Fd-3m", "origin_choice": 2, "cell": {"a": 7.488}, "sites": [["Y", "8a", 0.125, 0.125, 0.125], ["Rh", "16d", 0.5, 0.5, 0.5]]}}, "values": {"volume_Å3_per_atom": 17.41, "density_g_per_cm3": 9.37, "formation_energy_eV_per_atom": -0.831, "band_gap_eV": 0.0, "magnetic_order": "none"}, "measured": ["Measured at an unlisted temperature: a = 7.488 Å (Transactions of the American Society for Metals 53, 479, 1961; COD 1537870). The relaxed volume is 0.5% smaller."], "notes_on_the_results": {"notes": ["Relaxed YRh₂: space group Fd-3m, 6 atoms in the primitive cell, 17.41 Å³ per atom, 9.37 g/cm³", "Neighbours: Y has 12 Rh at 3.10 Å and 4 Y at 3.24 Å. Rh has 6 Rh at 2.64 Å and 6 Y at 3.10 Å [icosahedron].", "Formation energy: −0.831 eV per atom, from hcp Y (space group P6_3/mmc, ferromagnetic in the lowest state that our search found in r²SCANh, unlike the real metal; the moments lower it by about 75 meV per atom) and fcc Rh (space group Fm-3m).", "Magnetism: no moments. No lower state with moments came from a search in r²SCAN, or from a start with high spins in r²SCANh.", "r²SCAN had relaxed the crystal to 17.57 Å³ per atom.", "Band gap (r²SCANh): none, so it is a metal."]}, "run_times": {"this_calculation": ["r²SCAN single point, 7 runs (6 atoms): from 10 s (5×5×5 k-mesh) to 19 s (5×5×5 k-mesh, spin-polarised) on 4 vCPUs (Intel Xeon), summing to 1.8 min.", "r²SCAN relaxation (6 atoms, 7×7×7 k-mesh, 5 steps): 23 s on 4 vCPUs (Intel Xeon).", "r²SCANh single point, 3 runs (6 atoms, 5×5×5 k-mesh): from 9 s to 26 s (spin-polarised) on 16 vCPUs (AMD EPYC), summing to 55 s.", "r²SCANh relaxation (6 atoms, 5×5×5 k-mesh, 4 steps): 28 s on 16 vCPUs (AMD EPYC).", "Together these used 31 vCPU-minutes."]}}